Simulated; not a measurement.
{"formula": "Gd(SeO3)Cl", "space_group": "Pnma", "property": "magnetic ordering temperature, exchange couplings and magnons", "method": {"name": "r²SCAN fit to collinear orders' energies, with a classical Monte Carlo", "program": "The DFT code and UppASD 6.0.2", "known_error": "Our tests had too few crystals with such spins to give its error."}, "notes": ["These values belong to the calculated collinear order, which may well not be the real one, and another order would have others.", "The couplings are from the energies of collinear orders, with the relaxed crystal held. 15 runs were made, in cells of up to 48 atoms. The k-meshes have 12 to 24 points.", "The model leaves out anisotropy, which can hold a collinear order against a small gain.", "The Curie–Weiss temperature is much rougher than an ordering temperature, and can have the wrong sign where couplings compete.", "A coupling's neighbours are the number of such pairs that an atom of its first site has, on average.", "With the same couplings, quantum spins S would have mean-field and Curie–Weiss temperatures (S + 1)/S times as large as these classical ones.", "The model leaves out the spins' dipolar energy, which matters where they order at a few kelvin.", "The remaining notes are on the crystal's structure and ground state.", "The gap in r²SCAN is typically 20 to 30% too narrow, by our tests.", "r²SCAN can choose the wrong magnetic order, or give one to a crystal that really has none."], "caution": "The crystal's structure or ground state is in some doubt; see the notes after the results.", "values": {"neel_temperature_K": null, "mean_field_temperature_K": null, "curie_weiss_temperature_K": -0.27, "model_keeps_the_order": false, "magnon_bandwidth_meV": null, "mean_spins_with_what_they_induce_μB": {"Gd": 7.0}, "chief_couplings": [{"pair": "Gd–Gd", "distance_Å": 3.92, "neighbours": 2, "spins": "parallel", "J_meV": 0.05}, {"pair": "Gd–Gd", "distance_Å": 5.25, "neighbours": 2, "spins": "opposed", "J_meV": -0.07}, {"pair": "Gd–Gd", "distance_Å": 6.05, "neighbours": 4, "spins": "opposed", "J_meV": 0.0}, {"pair": "Gd–Gd", "distance_Å": 6.32, "neighbours": 2, "spins": "opposed", "J_meV": 0.0}, {"pair": "Gd–Gd", "distance_Å": 6.79, "neighbours": 2, "spins": "parallel", "J_meV": 0.0}, {"pair": "Gd–Gd", "distance_Å": 7.04, "neighbours": 2, "spins": "parallel", "J_meV": -0.02}, {"pair": "Gd–Gd", "distance_Å": 7.34, "neighbours": 2, "spins": "parallel", "J_meV": 0.0}]}, "structure": {"cell": {"a": 7.345, "b": 7.043, "c": 8.9}, "sites": [["Gd", "4c", 0.1072, 0.25, 0.0389], ["Se", "4c", 0.2122, 0.25, 0.6318], ["Cl", "4c", 0.4416, 0.25, 0.1828], ["O", "4c", 0.2514, 0.25, 0.817], ["O", "8d", 0.1425, 0.5745, 0.0693]], "relaxed_in": "r²SCAN", "starting_structure": "a calculated one from the Materials Project"}, "ground_state": {"method": "r²SCAN", "program": "dft", "energy_above_hull_meV_per_atom": 0, "magnetic_order": "antiferromagnetic", "kind_of_order_is_decided_in_this_method": false}, "notes_on_the_results": {"notes": ["They are fitted to E = −Σ J e·e over pairs of unit vectors, so a positive J favours parallel spins. There are 7 couplings, out to 7.3 Å, which take in those of longer bonds. The fit misses the energies by 0.00 meV per spin, where those energies span 0.23 meV per spin.", "All of one atom's couplings add up to: Gd +0.20 meV. In such a sum each counts as positive where it favours this order. In the model, parallel spins lie 0.14 meV per spin above this order, with the structure held.", "Cooled in UppASD, the model ends in a spiral or canted state, under 0.01 meV per spin below this order. That gain is 1.7% of the cooled state's energy. In that state the Gd–Gd pairs at 3.92 Å that are parallel in this order have a mean cosine of +0.77, and the Gd–Gd pairs at 7.04 Å that are parallel in this order have a mean cosine of +0.17.", "In a classical Monte Carlo (UppASD) the cooled state orders at 0.36 K, against 0.79 K in mean field. Since that state isn't the collinear order that was calculated, neither of its temperatures is given as a value.", "The remaining notes are on the crystal's structure and ground state.", "The magnetic order is undecided, since the lowest states are too close to rank with confidence."]}, "run_times": {"this_property": ["r²SCAN single point, 12 runs (spin-polarised): from 12 s (24 atoms, 24 k-points) to 26 s (48 atoms, 16 k-points) on 16 vCPUs (AMD EPYC), summing to 4.1 min.", "r²SCAN single point, 3 runs (24 atoms, 24 k-points, spin-polarised): 36 to 54 s each on 4 vCPUs (AMD EPYC), summing to 2.4 min.", "UppASD, classical Heisenberg Monte Carlo temperature scan with the model's ground state (4 spins and 32 couplings per cell, supercells of some thousands of spins): 33 s on 16 vCPUs (AMD EPYC).", "Together these used 84 vCPU-minutes."]}}